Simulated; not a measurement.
{"formula": "NiFeV4O12", "space_group": "C2", "property": "electric field gradients and quadrupole couplings", "method": {"name": "r²SCAN+U (U = 2.4 eV on Ni, 2.5 eV on Fe and 1 eV on V)", "program": "our DFT code", "known_error": "In our tests on 74 crystals, none a known magnet or with a U, 83 quadrupole couplings lay typically 10% from the measured ones, but small ones can be far off, and in four salts with nearly degenerate d orbitals Fe's Mössbauer splittings were mostly 1.6 to 3 times too large."}, "notes": ["The gradients are for atoms at rest. Vzz is the tensor's principal value of largest size. A coupling is the size of eQVzz/h, for the isotope's tabulated quadrupole moment Q (Stone, IAEA, INDC(NDS)-0833, 2021). A site's number counts its element's sites in the structure's order.", "The gradient at Ni is less sure than the known error says. In our repeats of gradients over 0.3 × 10²¹ V/m² that passed our other checks, our DFT code's and VASP's sizes differed by over a quarter at 17 of 48 sites of Ni and 12 of 44 of Ir, against 4% of all others.", "The gradients are those of the magnetic state, whose order, uneven filling of the orbitals or slight distortion can give a site a gradient or an asymmetry that the structure's symmetry forbids. Where it makes a site's atoms differ, the largest is given. An NQR line leaves out the hyperfine field of that order, which would split it.", "The remaining notes are on the crystal's structure and ground state.", "In our tests on oxides, the gap in r²SCAN with a U missed measured ones by 0.5 eV on average, and was about as often too wide as too narrow.", "r²SCAN+U can choose the wrong magnetic order, or give one to a crystal that really has none."], "caution": "Some of these results are doubtful; see the notes after them.", "values": {"sites": {"Ni": {"Vzz_1e21_V_per_m2": 2.12, "asymmetry": 0.08, "isotope": "61Ni", "quadrupole_coupling_size_MHz": 8.29, "highest_NQR_line_MHz": 4.15}, "Fe": {"Vzz_1e21_V_per_m2": 18.8, "asymmetry": 0.34}, "V1": {"Vzz_1e21_V_per_m2": -4.31, "asymmetry": 0.23, "Vzz_axis": "at 21° to its shortest bond (to O)", "isotope": "51V", "quadrupole_coupling_size_MHz": 5.42, "highest_NQR_line_MHz": 1.15}, "V2": {"Vzz_1e21_V_per_m2": -3.84, "asymmetry": 0.33, "Vzz_axis": "at 20° to its shortest bond (to O)", "isotope": "51V", "quadrupole_coupling_size_MHz": 4.83, "highest_NQR_line_MHz": 1.02}, "O1": {"Vzz_1e21_V_per_m2": -4.49, "asymmetry": 0.2, "isotope": "17O", "quadrupole_coupling_size_MHz": 2.78, "highest_NQR_line_MHz": 0.827}, "O2": {"Vzz_1e21_V_per_m2": -4.39, "asymmetry": 0.18, "isotope": "17O", "quadrupole_coupling_size_MHz": 2.72, "highest_NQR_line_MHz": 0.81}, "O3": {"Vzz_1e21_V_per_m2": 3.91, "asymmetry": 0.19, "isotope": "17O", "quadrupole_coupling_size_MHz": 2.42, "highest_NQR_line_MHz": 0.721}, "O4": {"Vzz_1e21_V_per_m2": 4.03, "asymmetry": 0.16, "isotope": "17O", "quadrupole_coupling_size_MHz": 2.49, "highest_NQR_line_MHz": 0.744}, "O5": {"Vzz_1e21_V_per_m2": 3.36, "asymmetry": 0.81, "isotope": "17O", "quadrupole_coupling_size_MHz": 2.08, "highest_NQR_line_MHz": 0.568}, "O6": {"Vzz_1e21_V_per_m2": 2.79, "asymmetry": 0.87, "isotope": "17O", "quadrupole_coupling_size_MHz": 1.72, "highest_NQR_line_MHz": 0.466}}}, "structure": {"cell": {"a": 9.927, "b": 8.966, "c": 5.78, "beta": 110.76}, "sites": [["Ni", "2a", 0, -0.0004, 0], ["Fe", "2b", 0, 0.1682, 0.5], ["V", "4c", 0.2022, 0.6761, 0.9904], ["V", "4c", 0.2038, 0.4942, 0.4945], ["O", "4c", 0.1143, 0.0039, 0.3844], ["O", "4c", 0.1168, 0.1648, 0.9008], ["O", "4c", 0.1368, 0.5935, 0.6939], ["O", "4c", 0.141, 0.5755, 0.1974], ["O", "4c", 0.1458, 0.8497, 0.9731], ["O", "4c", 0.1467, 0.3208, 0.4738]], "relaxed_in": "r²SCAN+U (U = 2.4 eV on Ni, 2.5 eV on Fe and 1 eV on V)", "starting_structure": "a calculated one from the Materials Project"}, "ground_state": {"method": "r²SCAN+U", "program": "our DFT code", "energy_above_hull_meV_per_atom": 15, "magnetic_order": "ferromagnetic", "kind_of_order_is_decided_in_this_method": false}, "notes_on_the_results": {"notes": ["By Löwdin's projections, V1's d orbitals hold 3.21 electrons, and dxy + dx²−y² − (dxz + dyz)/2 − dz² is −0.21, with z along the axis of Vzz; V2's d orbitals hold 3.21 electrons, and dxy + dx²−y² − (dxz + dyz)/2 − dz² is −0.19, with z along the axis of Vzz. These counts move charge from anions to cations, so they compare only between sites with like neighbours, and to about 0.03 electron. A positive imbalance makes Vzz more positive, but uneven p orbitals, which aren't counted, often outweigh it.", "Where the asymmetry is near 1, Vzz's sign and axis say little.", "The remaining notes are on the crystal's structure and ground state.", "The magnetic order is undecided, since the lowest states are too close to rank with confidence.", "The gap depends on the order: in r²SCAN+U and on the same k-points, another state, with opposed spins and no net moment, has a gap that is 0.06 eV wider.", "The electrons with a U may settle in several states, and this is the lowest that a search found in this cell."]}, "run_times": {"this_property": ["Our DFT code, r²SCAN+U single point with electric field gradients (18 atoms, 224 k-points, spin-polarised): 59 s on 16 vCPUs (AMD EPYC).", "Our DFT code, r²SCAN+U single point (18 atoms, 224 k-points, spin-polarised): 80 s on 16 vCPUs (AMD EPYC).", "Together these used 37 vCPU-minutes."]}}